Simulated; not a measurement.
{"material": "amorphous Nb₀.₈Tb₀.₂O₂.₃ on GaN", "family": "amorphous insulators on GaN and silicon carbide", "design": {"channel": "GaN", "host": "Nb", "guest": "Tb", "share": 0.2, "nitrogen": 0}, "what": "one cell of amorphous Nb₀.₈Tb₀.₂O₂.₃", "formula": "Nb24Tb6O69", "method": "Quenched from the melt with the learned potential PET-MAD, which also gave the vibrations, and relaxed with its cell in r²SCAN (our DFT code). The gap with vibrations is from one snapshot, so its difference from the gap at rest is noisy. A gap is at Γ. It passes over one filled level for every 20 anions, and up to as many empty ones that are spread over fewer than ten atoms. Our DFT code is version 0.2.0, and VASP is version 6.6.1, in our patched build r10. PET-MAD gives forces in two ways, as the gradient of its energy and by a quicker direct prediction, which needn't agree with it. This cell was quenched with the gradient, and the glasses in the method's own check against measurements with the direct forces. The optical permittivity is from r²SCAN in VASP.", "check_against_measurements": {"summary": "Barriers for holes were compared with 18 photoemission values from three groups, mostly of simple oxides on GaN. A change of insulator within one group's values was 0.63 eV off, against 1.03 eV for predicting no change, but among the metal oxides alone it was hardly better than predicting no change. Barriers for electrons failed the same check (1.6 eV off, no better than no change), and oxynitrides, the interface's own dipole and the other properties are unchecked.", "properties": {"barrier for holes": {"bar": "missed, with an error in a change of 0.63 eV, where 0.5 was allowed and predicting no change gives 1.03", "least_change_taken_as_resolved": "0.65 eV"}}, "failed": {"barrier for electrons": "an error in a change of 1.63 eV, against a bar of 0.50 and 1.60 for predicting no change"}}, "known_limit": "Against 12 measured cases on GaN and SiC, ten of this method's conduction edges were within about 0.8 eV, as often high as low. MgO's was about 3 eV too low, and that of an oxide of Al and Ti 1.5 eV too high. So a change in the barrier for electrons between insulators was no better than predicting none. Where our DFT code holds a lanthanide's 4f shell in the core, it uses pslibrary's PAW files with an added f projector. That projector was set by agreement with VASP, so a repeat in VASP isn't wholly independent.", "caveats": ["The learned potential treated Tb as Y. DFT has Tb with its 4f shell in the core, so the edges leave out any 4f levels.", "By our own rule, a cell is partly crystallised if its cations' strongest Bragg peak is over half a perfect crystal's. Glassy ones have 0.15 to 0.4 of it, and some lie between.", "The hybrid's gaps of these glasses can miss those of real films by about 2 eV either way. Silica's is 9.9 eV against a measured 8.9 (Afanas'ev and Stesmans, 2000), and MgO's barriers on GaN are 2.3 eV for holes and 0.1 for electrons, against a measured 1.2 and 2.8 (Supardan and colleagues, 2019)."], "quench_ps": 13.8, "partly_crystallised": false, "density_g_cm3": 4.594, "optical_permittivity_zz": 4.077, "gap_ev": {"r2scan": 3.559, "hse06": 4.588, "dielectric_dependent_pbe0": 5.309, "dielectric_dependent_pbe0_with_vibrations": 4.961}, "cations": {"Nb": {"anions_around": 5.333, "median_bond_angstrom": 1.935}, "Tb": {"anions_around": 6.667, "median_bond_angstrom": 2.308}}, "largest_force_left_ev_angstrom": 0.027, "structure_from_learned_potential": {"lattice_angstrom": [[11.602, 0.0, 0.0], [0.0, 11.602, 0.0], [0.0, 0.0, 11.602]], "sites_fractional": [["O", 0.7969, 0.387, 0.6154], ["Tb", 0.806, 0.9543, 0.4801], ["O", 0.0169, 0.4423, 0.5416], ["O", 0.0437, 0.343, 0.3441], ["Nb", 0.594, 0.4622, 0.9112], ["O", 0.3667, 0.7531, 0.4849], ["O", 0.4319, 0.4127, 0.18], ["Nb", 0.1116, 0.3075, 0.6162], ["O", 0.6139, 0.9971, 0.7622], ["O", 0.1634, 0.2188, 0.488], ["Nb", 0.5833, 0.127, 0.6608], ["O", 0.0918, 0.6474, 0.8703], ["O", 0.3533, 0.2264, 0.0572], ["O", 0.163, 0.0716, 0.3143], ["O", 0.6976, 0.0426, 0.3604], ["Nb", 0.8822, 0.5133, 0.5609], ["Nb", 0.5847, 0.9946, 0.2621], ["Nb", 0.2387, 0.6751, 0.4165], ["O", 0.4614, 0.1892, 0.734], ["Nb", 0.8989, 0.1165, 0.1064], ["O", 0.95, 0.2221, 0.5354], ["O", 0.4558, 0.4293, 0.6389], ["O", 0.7719, 0.348, 0.2823], ["Nb", 0.8582, 0.2176, 0.6679], ["O", 0.7715, 0.6657, 0.1753], ["O", 0.1178, 0.5927, 0.3202], ["O", 0.7885, 0.8325, 0.6426], ["O", 0.7817, 0.0479, 0.9552], ["O", 0.8988, 0.9528, 0.1455], ["O", 0.188, 0.4017, 0.1501], ["O", 0.8678, 0.8046, 0.3746], ["O", 0.9235, 0.8474, 0.9143], ["Nb", 0.0733, 0.4587, 0.2474], ["O", 0.6368, 0.464, 0.7617], ["O", 0.5296, 0.9472, 0.1039], ["O", 0.4397, 0.4035, 0.9147], ["O", 0.7668, 0.0842, 0.6159], ["O", 0.412, 0.8962, 0.6894], ["O", 0.1523, 0.6681, 0.5468], ["O", 0.2989, 0.9807, 0.4772], ["Nb", 0.043, 0.1632, 0.3863], ["Nb", 0.2781, 0.9608, 0.3105], ["Nb", 0.248, 0.6921, 0.9156], ["O", 0.1837, 0.2092, 0.7279], ["O", 0.559, 0.4714, 0.4245], ["O", 0.5932, 0.8255, 0.5037], ["Tb", 0.806, 0.9495, 0.7979], ["O", 0.9774, 0.1759, 0.2283], ["Nb", 0.7191, 0.1937, 0.9462], ["Tb", 0.6162, 0.2982, 0.184], ["O", 0.8994, 0.2342, 0.9852], ["O", 0.6171, 0.269, 0.5678], ["O", 0.7465, 0.1646, 0.1351], ["O", 0.9833, 0.3136, 0.7391], ["O", 0.9629, 0.0351, 0.4259], ["O", 0.6026, 0.6027, 0.9722], ["O", 0.1758, 0.8269, 0.9883], ["Nb", 0.4279, 0.9015, 0.5333], ["Nb", 0.3067, 0.3853, 0.0366], ["O", 0.7162, 0.2233, 0.7855], ["O", 0.6856, 0.3617, 0.006], ["O", 0.2896, 0.5585, 0.9975], ["Nb", 0.0891, 0.6942, 0.7095], ["O", 0.6325, 0.495, 0.2097], ["O", 0.637, 0.8456, 0.9195], ["O", 0.4818, 0.6713, 0.2243], ["O", 0.3169, 0.0044, 0.1571], ["Nb", 0.4307, 0.0758, 0.0547], ["O", 0.9946, 0.7664, 0.1426], ["O", 0.517, 0.1369, 0.2174], ["O", 0.2111, 0.3373, 0.9197], ["O", 0.9335, 0.4878, 0.1698], ["O", 0.2161, 0.8129, 0.3155], ["O", 0.6935, 0.8681, 0.2112], ["Tb", 0.5917, 0.7532, 0.0878], ["O", 0.2628, 0.6979, 0.7576], ["Nb", 0.4755, 0.5282, 0.2873], ["O", 0.5674, 0.1693, 0.9914], ["Tb", 0.3388, 0.3282, 0.7587], ["O", 0.3339, 0.5481, 0.3746], ["O", 0.6978, 0.5843, 0.5742], ["O", 0.4549, 0.9311, 0.3374], ["O", 0.8474, 0.5511, 0.4], ["O", 0.928, 0.1035, 0.7666], ["Nb", 0.6621, 0.7369, 0.6165], ["Nb", 0.5983, 0.4277, 0.5836], ["Tb", 0.059, 0.1987, 0.8746], ["Nb", 0.8503, 0.8005, 0.2212], ["O", 0.0514, 0.8376, 0.709], ["Nb", 0.0245, 0.88, 0.0247], ["O", 0.5228, 0.0442, 0.5396], ["O", 0.4147, 0.0047, 0.9133], ["O", 0.4111, 0.7702, 0.9333], ["O", 0.5631, 0.7383, 0.7356], ["O", 0.2178, 0.4171, 0.6451], ["Nb", 0.7919, 0.5002, 0.257], ["O", 0.0403, 0.0497, 0.0077], ["Nb", 0.5013, 0.8721, 0.8422], ["O", 0.9374, 0.6232, 0.6658]]}, "structure_after_r2scan": {"lattice_angstrom": [[11.489, 0.001, -0.011], [0.001, 11.578, 0.348], [-0.011, 0.348, 11.66]], "sites_fractional": [["O", 0.7993, 0.3878, 0.6132], ["Tb", 0.8051, 0.9538, 0.4874], ["O", 0.0212, 0.4432, 0.5407], ["O", 0.0463, 0.3425, 0.3458], ["Nb", 0.5962, 0.4711, 0.9067], ["O", 0.3665, 0.7492, 0.4895], ["O", 0.4251, 0.4115, 0.1808], ["Nb", 0.1179, 0.3016, 0.6092], ["O", 0.6116, 0.9986, 0.7608], ["O", 0.1693, 0.2091, 0.4882], ["Nb", 0.5805, 0.1284, 0.6524], ["O", 0.0832, 0.653, 0.8682], ["O", 0.3516, 0.2253, 0.0534], ["O", 0.1646, 0.0755, 0.3093], ["O", 0.6953, 0.0428, 0.3604], ["Nb", 0.8866, 0.5162, 0.5562], ["Nb", 0.5856, 0.9915, 0.2631], ["Nb", 0.2395, 0.6709, 0.4198], ["O", 0.4613, 0.1911, 0.7279], ["Nb", 0.8983, 0.1163, 0.112], ["O", 0.9543, 0.2207, 0.5343], ["O", 0.4631, 0.4384, 0.6358], ["O", 0.7633, 0.3404, 0.2844], ["Nb", 0.8608, 0.2169, 0.6669], ["O", 0.7714, 0.6684, 0.1846], ["O", 0.1241, 0.5883, 0.3184], ["O", 0.7875, 0.8319, 0.6534], ["O", 0.779, 0.048, 0.9598], ["O", 0.8986, 0.9521, 0.1579], ["O", 0.1816, 0.4009, 0.1446], ["O", 0.8663, 0.8004, 0.3906], ["O", 0.9223, 0.8479, 0.9302], ["Nb", 0.073, 0.4611, 0.2446], ["O", 0.6432, 0.4716, 0.7593], ["O", 0.5339, 0.9467, 0.1045], ["O", 0.4403, 0.4111, 0.915], ["O", 0.7672, 0.0862, 0.6164], ["O", 0.4125, 0.893, 0.6897], ["O", 0.1477, 0.667, 0.5462], ["O", 0.2946, 0.9757, 0.4752], ["Nb", 0.0465, 0.1619, 0.3882], ["Nb", 0.2762, 0.9602, 0.308], ["Nb", 0.2419, 0.6955, 0.9124], ["O", 0.1895, 0.2086, 0.7303], ["O", 0.5702, 0.4771, 0.4183], ["O", 0.5957, 0.83, 0.5112], ["Tb", 0.8036, 0.9482, 0.805], ["O", 0.9739, 0.1789, 0.2302], ["Nb", 0.722, 0.1957, 0.9422], ["Tb", 0.6103, 0.2978, 0.1752], ["O", 0.8975, 0.2346, 0.9822], ["O", 0.6202, 0.2736, 0.5634], ["O", 0.7445, 0.1617, 0.1354], ["O", 0.9876, 0.3111, 0.7325], ["O", 0.9671, 0.0323, 0.4325], ["O", 0.611, 0.607, 0.9693], ["O", 0.1725, 0.824, 0.9908], ["Nb", 0.4257, 0.8981, 0.533], ["Nb", 0.3038, 0.3842, 0.0341], ["O", 0.7179, 0.2228, 0.7814], ["O", 0.6864, 0.3622, 1.0], ["O", 0.2847, 0.5584, 0.9926], ["Nb", 0.0822, 0.7008, 0.7067], ["O", 0.6293, 0.4959, 0.1985], ["O", 0.6376, 0.8461, 0.9203], ["O", 0.4747, 0.6701, 0.2192], ["O", 0.3162, 0.0006, 0.1539], ["Nb", 0.4339, 0.0736, 0.0494], ["O", 0.9969, 0.7654, 0.1601], ["O", 0.5134, 0.1323, 0.2112], ["O", 0.2085, 0.3428, 0.9154], ["O", 0.9284, 0.488, 0.1702], ["O", 0.213, 0.812, 0.3182], ["O", 0.6943, 0.8662, 0.2206], ["Tb", 0.6014, 0.7487, 0.0922], ["O", 0.2557, 0.7069, 0.7535], ["Nb", 0.4718, 0.5246, 0.2848], ["O", 0.5664, 0.1724, 0.9871], ["Tb", 0.3432, 0.3322, 0.7578], ["O", 0.3393, 0.5451, 0.3815], ["O", 0.7021, 0.5892, 0.5688], ["O", 0.4527, 0.9284, 0.3403], ["O", 0.8492, 0.5457, 0.3946], ["O", 0.9294, 0.102, 0.7713], ["Nb", 0.6641, 0.7344, 0.6252], ["Nb", 0.6058, 0.4331, 0.5797], ["Tb", 0.0627, 0.2007, 0.8771], ["Nb", 0.8517, 0.7982, 0.2374], ["O", 0.0385, 0.8434, 0.7007], ["Nb", 0.0258, 0.88, 0.0365], ["O", 0.517, 0.0472, 0.5371], ["O", 0.4153, 0.0042, 0.912], ["O", 0.4042, 0.7705, 0.9296], ["O", 0.5653, 0.7334, 0.7441], ["O", 0.228, 0.4104, 0.6252], ["Nb", 0.7862, 0.4938, 0.2574], ["O", 0.0399, 0.0499, 0.0157], ["Nb", 0.5, 0.8726, 0.8407], ["O", 0.9357, 0.6234, 0.6607]]}, "run_times": ["r²SCAN and HSE06 on the channel's crystal in our DFT code (4 atoms): 11 s on 16 vCPUs (Intel Xeon).", "melt and quench of the insulator on the channel with PET-MAD, 10 runs (276 atoms): 1,128 to 3,268 s each on 16 vCPUs (AMD EPYC, Intel Xeon).", "r²SCAN relaxation of the stack in our DFT code, 10 runs (366 atoms): 390 to 1,088 s each on 16 vCPUs (AMD EPYC, Intel Xeon).", "melt, quench and vibrations of the glass with PET-MAD, on its energy's gradient, 6 runs (99 atoms): 2,716 to 3,591 s each on 4 vCPUs (AMD EPYC).", "r²SCAN relaxation of the glass in our DFT code, 6 runs (99 atoms): 155 to 1,109 s each on 16 vCPUs (AMD EPYC, Intel Xeon).", "levels of the glass in our DFT code, once with HSE06 and twice with dielectric-dependent PBE0, 6 runs (99 atoms): 254 to 998 s each on 16 vCPUs (AMD EPYC, Intel Xeon)."]}